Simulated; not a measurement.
{"formula": "Ti8PdZn3", "space_group": "P4/mmm", "property": "surface energy and work function", "of": {"face": "(0 0 1)", "terminations": ["Zn, with Ti at 1.69 Å, Ti at 3.47 Å and Pd at 5.17 Å beneath it as cut", "Ti, with Ti at 1.80 Å, Zn at 3.51 Å, Ti at 5.22 Å and Ti at 7.03 Å beneath it as cut"]}, "method": {"name": "r²SCAN on a slab", "program": "dft", "known_error": "In our r²SCAN tests, work functions were 0.2 eV too low on average and up to 0.7 (37 faces of 16 crystals), and five elements' mean surface energies within 21% of measurement; compounds' are untested."}, "notes": ["The surface stress is rough: in our test on one face of a metal, it went from 0.8 to 1.9 N/m with the mesh and the thickness.", "The cut breaks 43.2 Ti–Zn (2.75 Å) and 10.8 Ti–Ti (3.40 Å) bonds per nm², for the two new faces together.", "The slab's two sides differ, so its energy and stress are their means, and any pair of numbers is in the order of the terminations.", "The slab is bare and stoichiometric. A learned potential (PET-OMat) chose its cut and starting positions, from which r²SCAN relaxed it, with its middle held. A reconstruction may have been missed, and no other thickness was tried."], "structure": {"cell": {"a": 3.044, "c": 20.775}, "sites": [["Ti", "2g", 0, 0, 0.1672], ["Ti", "2g", 0, 0, 0.3308], ["Ti", "2h", 0.5, 0.5, 0.0816], ["Ti", "2h", 0.5, 0.5, 0.4177], ["Pd", "1a", 0, 0, 0], ["Zn", "1b", 0, 0, 0.5], ["Zn", "2h", 0.5, 0.5, 0.2487]], "relaxed_in": "r²SCAN", "starting_structure": "a guess, made by putting other elements into another crystal's structure, and relaxing or resizing it with learned potentials", "slab": {"atoms": 12, "thickness_A": 20.8, "surface_cell": {"a": 3.04, "b": 3.04, "gamma": 90.0}}}, "values": {"mean_surface_energy_J_per_m2": 1.78, "work_function_eV": [3.9, 3.57], "mean_tensile_surface_stress_averaged_over_directions_N_per_m": 1.8, "outer_atoms_move_out_from_slab_middle_A": [{"Zn": -0.01}, {"Ti": -0.12}]}, "ground_state": {"method": "r²SCAN", "program": "dft", "energy_above_hull_meV_per_atom": 0, "magnetic_order": "none"}, "notes_on_the_results": {"notes": ["Another cut of this face gives 1.85 J/m², as the mean of its two sides."]}, "run_times": {"this_property": ["The learned potential PET-OMat, first guess at the structure, which DFT may not use (12 atoms): 9 s on 4 vCPUs (AMD EPYC).", "The learned potential PET-OMat, screening and relaxations of candidate slabs, 3 runs (at most 112 atoms): from 28 s (1 face) to 4.2 min (15 faces) on 16 vCPUs, summing to 5.8 min.", "r²SCAN relaxation in a fixed cell, 5 runs (cell with vacuum): from 23 s (12 atoms, 144 k-points, 4 steps) to 3.0 min (60 atoms, 24 k-points, 4 steps) on 16 vCPUs (Intel Xeon), summing to 8.6 min.", "r²SCAN single point, 2 runs (12 atoms, 324 k-points, cell with vacuum): 85 s to 1.9 min each on 4 vCPUs (Intel Xeon).", "r²SCAN single point, 6 runs: from 28 s (12 atoms, 1,296 k-points) to 3.0 min (60 atoms, 36 k-points, cell with vacuum) on 16 vCPUs (Intel Xeon), summing to 9.3 min.", "Together these used 6.5 vCPU-hours.", "These runs were for 5 cuts of its faces together."]}}